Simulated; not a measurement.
{"formula": "NiRhAs6", "space_group": "C2/m", "property": "band gap", "method": {"name": "HSE06, without phonons or spin–orbit coupling", "program": "dft", "known_error": "In our tests HSE06 closed several narrow gaps, of up to 0.3 eV, and an optical one of 0.75 eV. A zero can also be false where the real crystal has a lower symmetry."}, "values": {"band_gap_eV": 0.0}, "structure": {"cell": {"a": 11.905, "b": 8.427, "c": 8.422, "beta": 134.94}, "sites": [["Ni", "4e", 0.25, 0.25, 0], ["Rh", "4f", 0.25, 0.25, 0.5], ["As", "4i", 0.149, 0, 0.2931], ["As", "4i", 0.1546, 0, 0.0039], ["As", "8j", 0.0041, 0.3526, 0.8519], ["As", "8j", 0.1478, 0.1524, 0.6522]], "relaxed_in": "r²SCAN", "starting_structure": "a calculated one from the Alexandria database"}, "ground_state": {"method": "r²SCAN", "program": "dft", "energy_above_hull_meV_per_atom": 31, "band_gap_eV": 0.0, "magnetic_order": "none"}, "run_times": {"this_property": ["HSE06 single point with band energies (16 atoms, 60 k-points, bands at 12 k-points): 7.8 min on 16 vCPUs (AMD EPYC)."]}}